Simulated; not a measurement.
{"formula": "C14H20CoN8O8", "space_group": "P-1", "property": "orbital make-up of the electronic states", "method": {"name": "r²SCAN+rVV10, with Löwdin's projections of the states", "program": "our DFT code", "known_error": "In our tests on 61 crystals, our DFT code and VASP agreed within 0.05 eV on a centre and 1 point on a share nine times in ten, but another choice of orbitals often changes a share by 10 to 60% of itself, and typically moves a centre by 0.1 eV, or by 0.3 for an early metal's d and 0.7 for a metal's p."}, "notes": ["Our DFT code projects the states on free atoms' orbitals, made orthogonal by Löwdin's method, and our own script averages over energy, so counts and shares are approximate.", "A shell's centre is the mean energy of the middle 80% of its filled states, over all its element's atoms, and its marks are the means around their 10% and 90% points. Its count includes its share of the bonds, so a formally empty shell has one too.", "Energies are from the valence-band top, and states are counted down to −12 eV. A shell may have gaps between its marks, so its centre is a mean and needn't be a level. Weight in a distant band can pull a mark far out, and the centre too.", "The shares of the highest filled and the lowest empty state are means over any states that are degenerate with them. Those within 0.3 eV can differ, since a flatter band nearby can outweigh that state.", "The rest of the states lies in shells that aren't named, such as most elements' outer s, or in no orbital, as between the atoms. Most metals' empty p shells aren't projected on, so their neighbours' counts and shares take in part of that weight.", "The remaining notes are on the crystal's structure and ground state.", "r²SCAN makes azides too stable beside N₂. So an azide can seem stable though the real one would release energy by giving off N₂.", "Without a U, the gap in r²SCAN+rVV10 of a compound with moments on an open d shell can be several times too narrow.", "r²SCAN+rVV10 can choose the wrong magnetic order, or give one to a crystal that really has none."], "caution": "Some of these results are doubtful; see the notes after them.", "values": {"filled_shells": {"Co 3d": {"electrons_per_atom": 7.2, "centre_eV": -1.76, "lower_mark_eV": -5.3, "upper_mark_eV": 0.0}, "C 2p": {"electrons_per_atom": 2.4, "centre_eV": -6.88, "lower_mark_eV": -10.0, "upper_mark_eV": -3.6}, "O 2p": {"electrons_per_atom": 4.9, "centre_eV": -5.38, "lower_mark_eV": -9.5, "upper_mark_eV": -2.8}, "N 2p": {"electrons_per_atom": 3.1, "centre_eV": -5.56, "lower_mark_eV": -8.7, "upper_mark_eV": -1.2}, "H 1s": {"electrons_per_atom": 0.5, "centre_eV": -7.92, "lower_mark_eV": -10.2, "upper_mark_eV": -5.4}}, "shares_within_0.3_eV_of_the_valence_band_top_percent": {"Co 3d": 81, "N 2p": 13, "O 2p": 3, "the rest": 2}, "shares_within_0.3_eV_of_the_conduction_band_bottom_percent": {"C 2p": 73, "N 2p": 18, "O 2p": 4, "H 1s": 1, "the rest": 3}, "shares_of_the_highest_filled_state_percent": {"Co 3d": 85, "N 2p": 10, "O 2p": 4, "the rest": 1}, "shares_of_the_lowest_empty_state_percent": {"C 2p": 73, "N 2p": 20, "O 2p": 2, "H 1s": 2, "the rest": 3}, "other_spins_edge_below_the_valence_band_top_eV": 0.25, "other_spins_edge_above_the_conduction_band_bottom_eV": 0.01, "top_and_bottom_have_opposite_spins": true}, "structure": {"cell": {"a": 7.264, "b": 7.521, "c": 8.484, "alpha": 92.21, "beta": 92.85, "gamma": 93.43}, "sites": [["Co", "1a", 0, 0, 0], ["C", "2i", 0.1953, 0.5826, 0.3296], ["C", "2i", 0.2607, 0.7521, 0.3771], ["C", "2i", 0.3142, 0.4694, 0.259], ["C", "2i", 0.3748, 0.5911, 0.8433], ["C", "2i", 0.4415, 0.3029, 0.7043], ["C", "2i", 0.4972, 0.5268, 0.241], ["C", "2i", 0.5004, 0.9896, 0.4104], ["O", "2i", 0.0339, 0.2738, 0.0118], ["O", "2i", 0.2085, 0.5342, 0.8466], ["O", "2i", 0.2817, 0.9872, 0.0779], ["O", "2i", 0.4443, 0.7357, 0.905], ["N", "2i", 0.0083, 0.0958, 0.3281], ["N", "2i", 0.0872, 0.9851, 0.7709], ["N", "2i", 0.101, 0.1722, 0.4281], ["N", "2i", 0.4396, 0.8052, 0.3605], ["H", "2i", 0.0626, 0.6577, 0.9393], ["H", "2i", 0.052, 0.5418, 0.344], ["H", "2i", 0.0968, 0.3484, 0.9371], ["H", "2i", 0.1749, 0.8499, 0.4273], ["H", "2i", 0.2636, 0.3381, 0.2151], ["H", "2i", 0.3335, 0.896, 0.0092], ["H", "2i", 0.3011, 0.2478, 0.7127], ["H", "2i", 0.3617, 0.0957, 0.0744], ["H", "2i", 0.3621, 0.9841, 0.6331], ["H", "2i", 0.4036, 0.0766, 0.3554]], "relaxed_in": "r²SCAN+rVV10", "starting_structure": "a measured one from the Crystallography Open Database"}, "ground_state": {"method": "r²SCAN+rVV10", "program": "our DFT code", "energy_above_hull_meV_per_atom": 244, "magnetic_order": "ferromagnetic", "kind_of_order_is_decided_in_this_method": false}, "notes_on_the_results": {"notes": ["What a shell has below the lowest energy that is counted, as in the 2s bands of N, O and F, is left out, so its count can be short. That limit may run through a band here, so the marks and centres of C 2p and H 1s may depend on it.", "The remaining notes are on the crystal's structure and ground state.", "Its volume ends 6% smaller than in the measured structure from which it began. The calculation leaves out thermal and zero-point expansion.", "The magnetic order is undecided, since the lowest states are too close to rank with confidence. The spins lie 7.3 Å or more apart and hardly couple, so they would be paramagnetic at all but the lowest temperatures."]}, "run_times": {"this_property": ["Our DFT code, r²SCAN+rVV10 single point with density of states (51 atoms, 48 k-points, 448-point k-mesh for the density of states, spin-polarised): 8.9 min on 16 vCPUs (Intel Xeon)."]}}